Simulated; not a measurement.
{"fragment": "Ru(cyclo[C(C(CH3)2)CHCHC(CH3)CHCH])(tmm)", "formula": "RuC14H19", "abbreviations": {"tmm": "trimethylenemethane, C4H6"}, "face": "Ru(0001)", "about": "Part of a network of reactions for the thermal atomic layer deposition of Ru on itself. The slab was cut from the crystal at rev-vdW-DF2's lattice (a = 2.711, c = 4.276 Å), and is 6.4 Å thick, with its lowest 50% of atoms held. In rev-vdW-DF2's tests of this slab with Cl, CO and an adatom, a finer k-mesh than the energies' moved an energy of adsorption by up to 0.01 eV (0.5%), a wider cell (where the site was the same) by 0.01 eV (0.6%), and more held layers by 0.07 eV (3.3%), where the percentages are of those energies' mean size.", "method": "Plane-wave PAW DFT. rev-vdW-DF2 made the structures and vibrations, from starts that learned potentials proposed, and r²SCAN+rVV10, optB88-vdW and RPBE are single points on those structures. optB88-vdW is close kin to rev-vdW-DF2, so their agreement shows little, and RPBE has no dispersion, so it binds large fragments too weakly. A star marks what is adsorbed. Each fragment is alone in its cell on a clean face, where a film that grows is crowded and rough. Energies are electronic, with no zero-point energy unless they say so. The slab is Ru100, with its lowest 50 atoms held, in a cell of 1.59 nm² by 25 Å, with a dipole correction. Its k-mesh is 2×2 shifted for structures and 3×3 shifted for energies, which are extrapolated from a Gaussian smearing of 0.2 eV. Each energy had a search for lower electronic states. rev-vdW-DF2's also tested for a magnet, and the other methods have spin only where it found one. Free molecules and solids were relaxed in rev-vdW-DF2 too, in cells and meshes of their own, and each method has one cutoff for them and the slab. Atoms count as bonded within 1.22 times the sum of their covalent radii plus 0.1 Å, and hollows of different stacking aren't told apart. Wavenumbers are with the slab held still, so by the reduced mass the stretch of a bond to one of its atoms is too low, by up to about half where that atom is much the lighter.", "search": "The learned potential PET-MAD relaxed 112 starts, which were made by docking it at random sites. It then tried 96 changes to the lowest. Another learned potential relaxed 144 more starts. DFT relaxed 4 of the proposed structures.", "known_errors": ["Against 9 binding energies of H, O and small molecules on Ru, Rh and Ir, derived from measurements, the mean absolute error was 0.33 eV (29% of the mean size) in rev-vdW-DF2, 0.49 (43%) in r²SCAN+rVV10, 0.33 (29%) in optB88-vdW and 0.29 (25%) in RPBE. In rev-vdW-DF2, all of them were too strong. RPBE's error is mostly that of NH₃ and two alkanes, which it binds too weakly or not at all. In rev-vdW-DF2, 7 differences between them of over 0.2 eV (0.61 on average) were 25% off, and 100% had the right sign. So rev-vdW-DF2 missed our pass mark (0.2 eV and 25%, with differences under 50% off and 85% right in sign). Trends between faces are barely tested. No measured case had a halogen, a precursor or a large ligand, or was on Mo or a compound.", "In all 26 whole reactions that were checked against tabulated enthalpies (of metal halides, carbonyls and RuO₄), all four methods put the way from the gaseous precursor to the film too far uphill, by a mean 1.6 to 1.9 eV a molecule (47% to 57% of the mean size). Their spread doesn't show this error, and how it's shared among the steps is unknown.", "A random 75 early fragments were searched again, about three times as hard and from another seed. In rev-vdW-DF2 that found a state over 0.1 eV lower (3% of a mean formation energy) in 6 of them, by at most 0.8 eV. The larger ones among them had had about 50 to 65 starts on PET-MAD, where later ones have 112."], "first_starts_that_became_something_else_on_PET-MAD": {"Ru([CH3][C]([CH3])[C]1[CH][CH]2[CH][CH][C]12[CH3])(tmm)*": 2, "RuH2(cyclo[C(C(CH3)2)CHCHC(CH3)CHCH])(CH2C(CH)CH)*": 2, "Ru(cyclo[C(C(CH3)2)CCHC(CH3)CHCH])(tmm)* + H*": 2, "RuH(cyclo[C(C(CH3)2)CHCHC(CH3)CHCH])(CH2C(CH)CH2)*": 2, "others": 4}, "formation_energy_eV": {"reaction": "Ru(solid) + 14 CH4(g) → Ru(cyclo[C(C(CH3)2)CHCHC(CH3)CHCH])(tmm)* + 18.5 H2(g)", "rev-vdW-DF2": 10.1, "r²SCAN+rVV10": 11.13, "optB88-vdW": 10.24, "RPBE": 15.66, "range": "5.56 eV, 47% of their mean size (1.03 eV without RPBE)", "signs": "agree"}, "in_rev-vdW-DF2": {"bonded": "Ru to 4 Ru; C to 1 Ru (×8)", "bonds_to_the_slab_Å": {"Ru1–Ru(s)": [2.35, 2.39, 2.76, 2.96], "C2–Ru(s)": [2.2], "C6–Ru(s)": [2.18], "C9–Ru(s)": [2.17], "C17–Ru(s)": [2.17], "C19–Ru(s)": [2.35], "C21–Ru(s)": [2.21], "C31–Ru(s)": [2.32], "C33–Ru(s)": [2.19]}, "own_bonds_Å": {"Ru1–C2": 2.25, "Ru1–H4": 1.88, "C2–H4": 1.17, "C2–C5": 1.47, "C5–C6": 1.45, "C5–C9": 1.45, "C12–C16": 1.5, "C16–C17": 1.44, "C17–C19": 1.46, "C19–C21": 1.47, "Ru1–C22": 2.08, "C21–C22": 1.48, "C22–C23": 1.53, "C22–C27": 1.52, "C21–C31": 1.46, "C16–C33": 1.43, "C31–C33": 1.46}, "bader_charge_e": -0.8, "bader_charges_e": {"Ru1": 0.3, "C2": -0.26, "C5": -0.05, "C6": -0.16, "C9": -0.15, "C12": 0.0, "C16": -0.06, "C17": -0.12, "C19": -0.15, "C21": -0.1, "C22": -0.11, "C23": 0.01, "C27": 0.02, "C31": -0.14, "C33": -0.12}, "work_function_eV": {"clean": 5.29, "with_it": 4.02}, "d_band_centre_of_the_bonded_atoms_when_clean_eV": -1.46, "largest_move_of_a_slab_atom_Å": 0.25, "wavenumbers_cm-1": "47 56 85 99 109 117 126 151 168 172 189 194 204 213 228 243 260 292 316 318 335 373 375 400 419 429 440 472 480 486 555 574 591 643 645 652 682 696 737 756 783 832 843 859 868 880 912 925 934 963 968 972 986 991 997 1022 1029 1059 1099 1129 1146 1170 1213 1219 1253 1267 1273 1287 1343 1346 1357 1363 1373 1400 1412 1416 1419 1421 1422 1430 1434 1438 1452 2259 2882 2885 2894 2925 2941 2945 2971 2973 2979 2983 2993 3000 3003 3006 3032 3034 3052 3053", "poses_and_their_eV_above_it_on_the_structures_mesh": [["Ru to 4 Ru; C to 1 Ru (×8)", 0.0], ["Ru to 4 Ru; C to 1 Ru (×8)", 0.15], ["Ru to 4 Ru; C to 1 Ru (×7); C to 2 Ru (×2); H to 1 Ru (×2)", 0.32], ["Ru to 4 Ru; C to 1 Ru (×6); C to 2 Ru (×2); H to 1 Ru", 0.4]], "structure_Å": "Ru1 0.00 0.00 1.81; C2 1.99 -0.96 2.26; H3 2.06 -2.00 2.60; H4 1.33 -0.43 3.07; C5 3.28 -0.26 2.20; C6 3.33 1.19 2.21; H7 2.44 1.70 2.61; H8 4.27 1.62 2.57; C9 4.50 -1.04 2.21; H10 4.41 -2.06 2.60; H11 5.38 -0.52 2.60; C12 -5.94 3.30 2.96; H13 -5.75 3.35 4.05; H14 -6.86 2.72 2.81; H15 -6.11 4.33 2.61; C16 -4.75 2.65 2.31; C17 -3.53 3.40 2.18; H18 -3.51 4.41 2.60; C19 -2.26 2.68 2.08; H20 -1.37 3.30 2.32; C21 -2.18 1.27 2.46; C22 -1.15 0.74 3.39; C23 -1.59 -0.46 4.23; H24 -2.44 -0.18 4.89; H25 -1.92 -1.32 3.62; H26 -0.77 -0.80 4.87; C27 -0.41 1.79 4.21; H28 0.35 1.31 4.84; H29 -1.11 2.32 4.88; H30 0.10 2.54 3.59; C31 -3.41 0.55 2.11; H32 -3.43 -0.53 2.36; C33 -4.70 1.22 2.20; H34 -5.53 0.65 2.62; Ru(s) -0.99 -1.21 0.01; Ru(s) -2.19 1.22 0.24; Ru(s) 1.83 -1.11 0.07; Ru(s) 0.51 1.41 0.00; Ru(s) 3.21 1.29 0.03; Ru(s) 4.56 -1.10 0.04; Ru(s) -3.61 3.64 0.02; Ru(s) -4.98 1.26 0.03"}, "notes_on_the_results": {"doubts": ["It has a ring that lies on the slab, and holds its Ru by only one carbon, so it's well on the way to splitting."]}, "run_times": ["a search for a fragment's poses with the learned potential PET-MAD (134 atoms): 2,609 s on 16 vCPUs (AMD EPYC).", "relaxations with a learned potential, and not DFT (134 atoms): 36 s on one shared H100.", "rev-vdW-DF2 relaxation of a slab, 5 runs (100 to 134 atoms): 82 to 1,589 s each on 16 vCPUs (AMD EPYC).", "rev-vdW-DF2 single point on a slab, with a search for lower electronic states, 3 runs (100 to 134 atoms): 47 to 1,479 s each on 16 vCPUs (AMD EPYC).", "r²SCAN+rVV10 single point on a slab, with a search for lower electronic states, 2 runs (100 to 134 atoms): 266 to 598 s each on 16 vCPUs (AMD EPYC).", "optB88-vdW single point on a slab, with a search for lower electronic states, 2 runs (100 to 134 atoms): 78 to 168 s each on 16 vCPUs (AMD EPYC).", "RPBE single point on a slab, with a search for lower electronic states, 2 runs (100 to 134 atoms): 54 to 81 s each on 16 vCPUs (AMD EPYC).", "rev-vdW-DF2 force constants of an adsorbate by finite differences in the DFT code, 6 runs (134 atoms): 1,632 to 2,045 s each on 16 vCPUs (AMD EPYC, Intel Xeon)."]}